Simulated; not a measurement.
{"title": "CH₃* + H* → CH₄(g), at an adatom and the nearest rest atom (Ge–CH₃ and Ge–H) on Si(111)-2×2 with adatoms", "sort": "recombinative desorption", "process": "epitaxy on Si from the vapour, or its doping, pretreatment or contamination", "equation": "CH₃* + H* → CH₄(g)", "surface": "Si(111)-2×2 with adatoms: one adatom over a second-layer atom (the T4 site) and one rest atom in each 2×2 unit, as a model of the clean face's larger reconstruction. It is clean but for the reacting site. The site is an adatom and the nearest rest atom (Ge and Ge), of which the first bears CH₃ and the second H. In the equation, * marks a group on the surface.", "series": [{"series": "recombinative desorption, as the reaction changes (crystal: Si; face: (111)-2×2 with adatoms; cover of the other sites: none; site: an adatom and the nearest rest atom; site's atoms: Ge and Ge)", "what_changes": "the reaction", "here": "CH₃* + H* → CH₄(g), at an adatom and the nearest rest atom (Ge–CH₃ and Ge–H)"}, {"series": "recombinative desorption, as the face changes (reaction: CH₃* + H* → CH₄(g); crystal: Si; cover of the other sites: none; site's atoms: Ge and Ge)", "what_changes": "the face", "here": "(111)-2×2 with adatoms, at an adatom and the nearest rest atom (Ge–CH₃ and Ge–H)"}, {"series": "recombinative desorption, as the site's atoms change (reaction: CH₃* + H* → CH₄(g); crystal: Si; face: (111)-2×2 with adatoms; cover of the other sites: none; site: an adatom and the nearest rest atom)", "what_changes": "the site's atoms", "here": "at an adatom and the nearest rest atom (Ge–CH₃ and Ge–H)"}], "method": {"slab": "The slab has 8 atomic layers, and was built at the bulk's r²SCAN+rVV10 lattice constants. Its lowest two layers are held, as is the underside's ending of H. The top's reconstruction and cover were chosen, and weren't tested against others. For this record DFT relaxed all but the 36 held atoms of the slab's 116 (Ge₂Si₉₇CH₁₆), in a periodic cell of 13.31 by 13.31 Å at 60° (1.54 nm²) that is 27.5 Å high. Any DFT that went into making the slab beforehand, as for its lattice constants, was done in our DFT code, another plane-wave PAW code.", "dft": "Plane-wave PAW DFT in VASP 6.6.1, with a cutoff of 500 eV, a 2×2 mesh of k-points shifted from Γ by 0.5 and 0.5 of a step, Gaussian smearing of 0.02 eV and a dipole correction. Each gas is one molecule in a box, at the same cutoff. The PAW datasets are VASP's C_GW_new, Ge_d, H_GW and Si, whose projectors are applied in real space on slabs. Structures were converged on r²SCAN+rVV10's own forces, to 0.03 eV/Å unless a doubt says otherwise, by our optimiser, in which a learned potential only chooses the next point. Each energy is then a single point from a fresh start, with its total moment held at a whole number. Where a closed shell on a slab had orbitals that polarise easily, or a narrow gap, a start with opposed moments was tried too, and a triplet if that won, if the gap was narrow or, in r²SCAN+rVV10, if one atom had filled and empty levels close together. A molecule with a small gap was tried at other total moments. Other methods began from r²SCAN+rVV10's moments, and on a slab kept an open shell's total. The lowest state is given, and that search can miss a lower one. The values in HSE06-D3(BJ), rev-vdW-DF2 and RPBE are such single points on r²SCAN+rVV10's structures, and not those methods' own minima or saddles. RPBE has no dispersion term, so can put a state that dispersion binds, as it does a large adsorbed molecule, far too high. Short launches in RPBE start each run, seed its spins, and print the charges of r²SCAN+rVV10's orbitals, which they then hold still. Their energies and forces, of which VASP can warn, aren't used.", "search": "Paths were searched with the potential PET-MAD (PET-MAD-S 1.6, learned from r²SCAN without spin), with D3(BJ) added. From 2 choices of reacting atoms it relaxed 287 poses with the bonds half made, tried to climb from 6 of them to saddles, and drove the bonds from 30 other starts, and found 22 paths, repeats included. 2 of the lowest paths were then tried in DFT. The record gives one that runs downhill from the gas if there is one, and otherwise the lowest, preferring those without side reactions. Each saddle has a negative curvature in DFT, and was followed down on both sides. A lower path, or another reaction altogether, may exist.", "zero_point_terms": "They are harmonic, from the vibrations of 14 atoms at and around the reacting bonds, with all the others held. Each is for r²SCAN+rVV10's own states, and needn't suit a method whose value is between others. DFT's are from central differences of 0.03 Å, which soften the turning of an X–H, so that a free H₂'s or HF's reads up to about 200i cm⁻¹. "}, "known_errors": ["This sort of step missed our check against measurements. Against 6 measured barriers to the desorption of H₂ from Si, Ge and diamond, and of HCl and HBr from Ge, with zero-point terms added and the lowest of our mechanisms for each, r²SCAN+rVV10 was off by 0.33 eV on average (15% of their mean size), and too high in 4. On the same structures the error was 0.34 eV (15%) in HSE06-D3(BJ), 0.43 eV (19%) in rev-vdW-DF2, 0.49 eV (21%) in RPBE. Of 8 differences over 0.3 eV between those cases, r²SCAN+rVV10 had the right sign in 8, and was off by 0.63 eV (39%) on average. Most of the references rest on desorption peaks with an assumed prefactor, and are uncertain by about 15%. The largest misses, on diamond, are each for one mechanism. These checks, and any counts of repeated searches, are from calculations in our DFT code, another code. On our DFT code's structures for 81 cases, VASP's barriers and energies differed from that code's by a mean 0.016 eV in r²SCAN+rVV10 (1.4% of their mean size), by 0.009 eV or less in HSE06-D3(BJ) and RPBE (under 1%), and by 0.031 eV in rev-vdW-DF2 (3%). In the 38 quickest of 64 cases that were repeated whole, r²SCAN+rVV10's values differed by a median 0.013 eV (1%). But three of those searches ended with another path or site, and had values up to fourfold, or 1.5 eV, apart.", "In 94 random steps of this kind, a second search with two to four times the tries found a path more than 0.1 eV lower, or one with no barrier, in 6, where barriers averaged 1.0 eV. Six slower ones hadn't ended, and neither search can find a mechanism that wasn't among its routes.", "In our DFT code, a finer k-mesh moved barriers and reaction energies by under 0.01 eV on average (under 1%), and by 0.17 eV at most.", "Energies are electronic ones, extrapolated to no smearing, with no zero-point, thermal or entropy terms and no spin–orbit coupling. They hold for this slab and coverage, and the slab's size wasn't varied for this case."], "reacting_bonds": {"site_and_mechanism": "the two groups join and leave", "bonds_to_form": ["C113–H112"], "bonds_to_break": ["Ge110–C113", "Ge3–H112"]}, "outcome": "One saddle was found on the path.", "values": [{"quantity": "barrier", "definition": "The energy of the saddle less that of the surface before the step.", "eV": {"r²SCAN+rVV10": 2.42, "HSE06-D3(BJ)": 2.59, "rev-vdW-DF2": 2.15, "RPBE": 2.34}, "agreement": "The slab's 3 methods with dispersion span 0.44 eV, or 18% of r²SCAN+rVV10's value.", "zero_point_term_to_add_eV": {"r²SCAN+rVV10": -0.09}}, {"quantity": "reverse barrier", "definition": "The energy of the saddle less that of the path's end.", "eV": {"r²SCAN+rVV10": 1.98, "HSE06-D3(BJ)": 2.04, "rev-vdW-DF2": 1.96, "RPBE": 2.27}, "agreement": "The slab's 3 methods with dispersion span 0.08 eV, or 4% of r²SCAN+rVV10's value.", "zero_point_term_to_add_eV": {"r²SCAN+rVV10": -0.11}}, {"quantity": "reaction energy", "definition": "The energy of the products apart less that of the surface before the step. It's negative where the step releases energy. The surface after is the lowest of 2 relaxed forms.", "eV": {"r²SCAN+rVV10": 0.53, "HSE06-D3(BJ)": 0.66, "rev-vdW-DF2": 0.28, "RPBE": 0.06}, "agreement": "The slab's 3 methods with dispersion agree on the sign, and span 0.38 eV, or 72% of r²SCAN+rVV10's value. RPBE, without dispersion, has the same sign as r²SCAN+rVV10.", "zero_point_term_to_add_eV": {"r²SCAN+rVV10": 0.01}}, {"quantity": "reaction energy before anything leaves", "definition": "The energy of the path's end less that of the surface before the step.", "eV": {"r²SCAN+rVV10": 0.44, "HSE06-D3(BJ)": 0.55, "rev-vdW-DF2": 0.19, "RPBE": 0.07}, "agreement": "The slab's 3 methods with dispersion agree on the sign, and span 0.36 eV, or 82% of r²SCAN+rVV10's value. RPBE, without dispersion, has the same sign as r²SCAN+rVV10.", "zero_point_term_to_add_eV": {"r²SCAN+rVV10": 0.02}}, {"quantity": "desorption energy of what leaves", "definition": "The energy of the products apart less that of the path's end. It includes the surface's relaxation afterwards, and no barrier to it was searched for.", "eV": {"r²SCAN+rVV10": 0.09, "HSE06-D3(BJ)": 0.12, "rev-vdW-DF2": 0.09, "RPBE": -0.01}, "agreement": "The slab's 3 methods with dispersion agree on the sign, and span 0.03 eV.", "zero_point_term_to_add_eV": {"r²SCAN+rVV10": -0.01}}], "rate_constants": {"about": "log₁₀ of rates in s⁻¹ over one saddle at one site, by harmonic transition-state theory. Each takes its method's energies, and r²SCAN+rVV10's quantum vibrations of the atoms that the zero-point terms cover, with those under 50 cm⁻¹ raised to that. The spread is that of the methods with dispersion. It isn't the whole error, since tunnelling, other paths, anharmonic motion and the other atoms' entropy are left out. None is given where a barrier is too low for the theory, or from a molecule that the method binds by under 3kT. They haven't been checked against measurements, and aren't rates of growth or etching.", "tables": [{"of": "From the surface before the step over the saddle.", "rates": [{"celsius": 400, "log10_per_second": {"r²SCAN+rVV10": -4.7, "HSE06-D3(BJ)": -6.0, "rev-vdW-DF2": -2.7, "RPBE": -4.1}, "spread_in_decades": 3.3}, {"celsius": 600, "log10_per_second": {"r²SCAN+rVV10": -0.6, "HSE06-D3(BJ)": -1.6, "rev-vdW-DF2": 0.9, "RPBE": -0.2}, "spread_in_decades": 2.5}, {"celsius": 800, "log10_per_second": {"r²SCAN+rVV10": 2.0, "HSE06-D3(BJ)": 1.2, "rev-vdW-DF2": 3.2, "RPBE": 2.3}, "spread_in_decades": 2.0}, {"celsius": 1000, "log10_per_second": {"r²SCAN+rVV10": 3.7, "HSE06-D3(BJ)": 3.1, "rev-vdW-DF2": 4.8, "RPBE": 4.0}, "spread_in_decades": 1.7}]}]}, "notes": ["HSE06-D3(BJ)'s exact exchange is on VASP's coarser grid (PRECFOCK = Fast). "], "states": {"about": "All of these are r²SCAN+rVV10's, unless a key names another method. An atom's number is its place in the cell, and a bonded neighbour is any atom within about 1.3 times the sum of the covalent radii, which at a saddle can be a mere contact. Energies count from the surface before the step, with any arriving gas far away. An imaginary wavenumber is from DFT's curvature along a direction that the optimiser's model gave, so its size is roughly a lower limit. Stiff vibrations are the harmonic ones above 1300 cm⁻¹, of the atoms around the reacting bonds alone. A slab's gap and edges are those of the whole thin slab at its k-points, surface states and underside included, so they aren't the material's own. Those points omit Γ, so they can overstate even the slab's gap, and serve only to compare states. Where a molecule has no bound empty level, its LUMO is a state of its box. The dipole is the whole cell's, and is positive where its positive end is on top. Bader's charges are left out where their basins were doubtful, and on a slab with covalent bonds between like atoms, where their signs can mislead. Hirshfeld's are on another scale, and are usually several times smaller. ", "in_order": [{"state": "the surface before the step", "is": "a minimum", "energy_eV": 0.0, "lengths_Å": {"C113–H112": 4.84, "Ge110–C113": 1.97, "Ge3–H112": 1.54}, "stiff_vibrations_per_cm": [1433, 1435, 2054, 3033, 3134, 3137], "bonded_neighbours_Å": {"Ge3": "H112 1.54, Si15 2.37, Si14 2.37, Si17 2.37", "Ge110": "C113 1.97, Si4 2.53, Si6 2.54, Si2 2.54, Si16 2.77", "H112": "Ge3 1.54", "C113": "H115 1.09, H116 1.09, H114 1.09, Ge110 1.97"}, "hirshfeld_charges_e": {"Ge3": 0.03, "Ge110": 0.15, "H112": -0.06, "C113": -0.19}, "gap_eV": {"r²SCAN+rVV10": 0.72, "HSE06-D3(BJ)": 1.03}, "band_edges_from_the_vacuum_eV": {"r²SCAN+rVV10": {"highest_filled": -4.78, "lowest_empty": -4.06}, "HSE06-D3(BJ)": {"highest_filled": -4.93, "lowest_empty": -3.9}}, "dipole_e_Å": 0.08}, {"state": "the path's start", "is": "a minimum", "energy_eV": 0.0, "lengths_Å": {"C113–H112": 4.81, "Ge110–C113": 1.97, "Ge3–H112": 1.54}}, {"state": "the saddle", "is": "a saddle", "energy_eV": 2.42, "lengths_Å": {"C113–H112": 1.68, "Ge110–C113": 2.62, "Ge3–H112": 1.7}, "angles_deg": {"Ge110–C113–H112": 120, "Ge3–H112–C113": 139}, "imaginary_wavenumber_per_cm": 1062, "stiff_vibrations_per_cm": [1355, 1401, 3093, 3258, 3311], "bonded_neighbours_Å": {"Ge3": "H112 1.70, Si15 2.38, Si17 2.38, Si14 2.38", "Ge110": "Si2 2.56, Si6 2.56, Si16 2.72, Si4 2.73", "H112": "Ge3 1.70", "C113": "H116 1.08, H115 1.08, H114 1.08"}, "hirshfeld_charges_e": {"Ge3": 0.02, "Ge110": 0.1, "H112": -0.03, "C113": -0.14}, "gap_eV": {"r²SCAN+rVV10": 0.67, "HSE06-D3(BJ)": 0.95}, "dipole_e_Å": -0.05}, {"state": "the path's end", "is": "a minimum", "energy_eV": 0.44, "lengths_Å": {"C113–H112": 1.09, "Ge110–C113": 3.75, "Ge3–H112": 3.77}, "bonded_neighbours_Å": {"Ge3": "Si15 2.42, Si17 2.42, Si14 2.42", "Ge110": "Si16 2.49, Si2 2.57, Si6 2.57, Si4 2.57", "H112": "C113 1.09", "C113": "H112 1.09, H116 1.09, H114 1.09, H115 1.09"}, "hirshfeld_charges_e": {"Ge3": -0.09, "Ge110": 0.1, "H112": 0.03, "C113": -0.17}, "gap_eV": {"r²SCAN+rVV10": 0.72, "HSE06-D3(BJ)": 1.04}, "dipole_e_Å": -0.18}, {"state": "the surface after the step", "is": "a minimum", "bonded_neighbours_Å": {"Ge3": "Si15 2.42, Si17 2.42, Si14 2.42", "Ge110": "Si16 2.49, Si2 2.57, Si4 2.57, Si6 2.57"}, "hirshfeld_charges_e": {"Ge3": -0.1, "Ge110": 0.08}, "gap_eV": {"r²SCAN+rVV10": 0.72, "HSE06-D3(BJ)": 1.02}, "band_edges_from_the_vacuum_eV": {"r²SCAN+rVV10": {"highest_filled": -5.08, "lowest_empty": -4.37}, "HSE06-D3(BJ)": {"highest_filled": -5.19, "lowest_empty": -4.17}}, "dipole_e_Å": -0.21}, {"state": "the leaving gas", "is": "a molecule of CH₄", "lengths_Å": {"C113–H112": 1.09}, "bonded_neighbours_Å": {"H112": "C113 1.09", "C113": "H116 1.09, H112 1.09, H115 1.09, H114 1.09"}, "hirshfeld_charges_e": {"H112": 0.04, "C113": -0.16}, "homo_lumo_gap_eV": {"r²SCAN+rVV10": 9.67, "HSE06-D3(BJ)": 10.15}}]}, "structures": {"about": "Positions in Å of the reacting groups and the atoms that hold them, with the vacuum along +z. The slab is periodic in its plane, so two bonded atoms may be printed a cell apart. The minima and saddles are r²SCAN+rVV10's.", "the path's start": "Si2 9.01 0.16 17.64; Ge3 5.55 1.92 17.78; Si4 12.00 1.92 17.63; Si6 9.01 3.68 17.63; Si14 6.70 -0.01 17.02; Si15 3.31 1.92 17.01; Si16 9.99 1.92 16.40; Si17 6.70 3.86 17.02; Ge110 10.00 1.93 19.17; H112 5.53 1.92 19.32; C113 9.99 1.96 21.14; H114 10.52 2.86 21.47; H115 8.96 1.99 21.50; H116 10.49 1.07 21.51", "the saddle": "Si2 8.97 0.11 17.57; Ge3 5.54 1.92 17.87; Si4 12.04 1.92 17.66; Si6 8.96 3.74 17.57; Si14 6.66 0.01 17.00; Si15 3.32 1.92 17.03; Si16 9.99 1.93 16.48; Si17 6.66 3.84 16.99; Ge110 9.78 1.93 19.18; H112 6.04 1.93 19.49; C113 7.46 1.93 20.39; H114 7.25 1.92 21.46; H115 7.62 2.87 19.91; H116 7.62 0.98 19.90", "the path's end": "Si2 8.91 0.07 17.55; Ge3 5.54 1.92 18.26; Si4 12.10 1.93 17.55; Si6 8.91 3.78 17.55; Si14 6.58 0.10 17.04; Si15 3.45 1.93 17.04; Si16 9.97 1.93 16.49; Si17 6.58 3.74 17.05; Ge110 9.96 1.92 18.98; H112 7.44 1.20 21.44; C113 8.21 1.21 22.21; H114 7.73 1.18 23.19; H115 8.79 2.13 22.12; H116 8.86 0.35 22.10"}, "run_times": ["relaxations with the learned potential PET-MAD and D3(BJ) (116 atoms): 58 s on 8 vCPUs (AMD EPYC).", "search for the step's paths with the learned potential PET-MAD and D3(BJ), 2 runs (116 atoms): 1,898 to 3,529 s each on 16 vCPUs (AMD EPYC).", "r²SCAN+rVV10 relaxation in VASP, with the learned potential PET-MAD choosing the steps, 4 runs (111 to 116 atoms): 754 to 3,507 s each on 32 vCPUs (AMD EPYC, Intel Xeon).", "r²SCAN+rVV10 single point in VASP, after a rough start in RPBE, 8 runs (111 to 116 atoms): 498 to 3,663 s each on 32 vCPUs (AMD EPYC, Intel Xeon).", "r²SCAN+rVV10 search for saddles and their ends in VASP, with the learned potential PET-MAD choosing the steps, 2 runs (116 atoms): 35,846 to 86,866 s each on 32 vCPUs (AMD EPYC).", "search for the lowest product with the learned potential PET-MAD and D3(BJ) (116 atoms): 115 s on 16 vCPUs (AMD EPYC).", "r²SCAN+rVV10 relaxation of a molecule in VASP, with the learned potential PET-MAD choosing the steps, 2 runs (5 atoms): 72 to 93 s each on 8 vCPUs (AMD EPYC, Intel Xeon).", "r²SCAN+rVV10 single point of a molecule in VASP, after a rough start in RPBE, 2 runs (5 atoms): 86 to 89 s each on 8 vCPUs (AMD EPYC, Intel Xeon).", "rev-vdW-DF2 single point of a molecule in VASP, after a rough start in RPBE, 2 runs (5 atoms): 33 to 91 s each on 8 vCPUs (AMD EPYC, Intel Xeon).", "RPBE single point of a molecule in VASP, after a rough start in RPBE, 2 runs (5 atoms): 21 to 65 s each on 8 vCPUs (AMD EPYC, Intel Xeon).", "HSE06-D3(BJ) single point of a molecule in VASP, after a rough start in RPBE, 2 runs (5 atoms): 25 to 84 s each on 8 vCPUs (AMD EPYC, Intel Xeon).", "rev-vdW-DF2 single point in VASP, after a rough start in RPBE, 5 runs (111 to 116 atoms): 401 to 1,110 s each on 32 vCPUs (AMD EPYC).", "RPBE single point in VASP, after a rough start in RPBE, 5 runs (111 to 116 atoms): 284 to 1,155 s each on 32 vCPUs (AMD EPYC, Intel Xeon).", "HSE06-D3(BJ) single point in VASP, after a rough start in RPBE, 5 runs (111 to 116 atoms): 2,233 to 17,557 s each on 32 vCPUs (AMD EPYC, Intel Xeon).", "r²SCAN+rVV10 force constants by finite differences in VASP, 5 runs (111 to 116 atoms): 9,193 to 18,394 s each on 32 vCPUs (AMD EPYC, Intel Xeon).", "r²SCAN+rVV10 force constants by finite differences in VASP, 2 runs (5 atoms): 706 to 962 s each on 8 vCPUs (AMD EPYC, Intel Xeon)."]}